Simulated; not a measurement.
{"step": "cyclo[CCCHCHCH]* → CCHCHCHC*", "face": "CsCl-type RuSi(110)", "about": "Part of a network of reactions for the thermal atomic layer deposition of RuSi on itself. The slab was cut from the crystal at rev-vdW-DF2's lattice (a = 2.931 Å), and is 6.3 Å thick, with its lowest 50% of atoms held and Ru and Si outermost. In rev-vdW-DF2 it had the lowest surface energy of 8 endings of 5 low-index faces that aren't polar, each in its smallest cell, at chemical potentials midway between those of the film's equilibria with its two neighbouring solids. In rev-vdW-DF2's tests of this slab with Cl, CO and an adatom, a finer k-mesh than the energies' moved an energy of adsorption by up to 0.03 eV (1.5%), a wider cell (where the site was the same) by 0.02 eV (1.1%), and more held layers by 0.04 eV (2.2%), where the percentages are of those energies' mean size. The film is taken to be this form of the crystal, though it may grow in another, or be amorphous.", "method": "Plane-wave PAW DFT in our DFT code. rev-vdW-DF2 made the structures and vibrations, from starts that learned potentials proposed, and r²SCAN+rVV10, optB88-vdW and RPBE are single points on those structures. optB88-vdW is close kin to rev-vdW-DF2, so their agreement shows little, and RPBE has no dispersion, so it binds large fragments too weakly. A star marks what is adsorbed. Each fragment is alone in its cell on a clean face, where a film that grows is crowded and rough. Energies are electronic, with no zero-point energy unless they say so. The slab is Ru32Si32, with its lowest 32 atoms held, in a cell of 0.97 nm² by 25 Å, with a dipole correction. Its k-mesh is 2×2 shifted for structures and 3×3 for energies, which are extrapolated from a Gaussian smearing of 0.2 eV. Each energy had a search for lower electronic states. rev-vdW-DF2's also tested for a magnet, and the other methods have spin only where it found one. Wavenumbers are with the slab held still, so by the reduced mass the stretch of a bond to one of its atoms is too low, by up to about half where that atom is much the lighter. Reactants and products are each at their lowest found, and apart, from runs that aren't among those timed here. Atoms count as bonded within 1.22 times the sum of their covalent radii plus 0.1 Å, and hollows of different stacking aren't told apart.", "search": "The learned potential PET-MAD began 18 scans and 40 guesses with the bonds half made, and refined the lowest, which it also tried at 24 other places. Another learned potential climbed from 32 copies of the lowest tops. DFT tried 4 of the lowest paths, and a lower one may exist. Moves between sites and conformers are taken to be faster than the step. One calculator jumped between all these structures, which is the likely cause of any warning on its trajectory's energy.", "known_errors": ["Against 15 barriers of small molecules on Ru, Rh, Ir and NiAl, derived from measurements (three are those of functionals that match molecular beams, one of them RPBE), the mean absolute error was 0.41 eV (46% of the mean size) in rev-vdW-DF2, 0.50 (55%) in r²SCAN+rVV10, 0.35 (39%) in optB88-vdW and 0.16 (18%) in RPBE. On average rev-vdW-DF2 put the 7 from the gas 0.56 eV (77%) too low, the 5 splittings on the surface 0.29 eV (31%) too low and the 3 recombinations 0.28 eV (22%) too high. In rev-vdW-DF2, 29 differences between them of over 0.2 eV (0.87 on average) were 58% off, and 86% had the right sign. So rev-vdW-DF2 missed our pass mark (0.2 eV and 25%, with differences under 50% off and 85% right in sign). RPBE met it. Trends between faces are barely tested. No measured case had a halogen, a precursor or a large ligand, or was on Mo or a silicide.", "A random 162 steps were searched again on PET-MAD alone, about three times as hard and from another seed. In rev-vdW-DF2 its top was over 0.1 eV lower (about 14% of a typical barrier) in 24, and that much higher in 11. Only 10 of the lower ones were converged saddles that lead to the products, and those were at most 0.5 eV lower.", "As a test of the program alone, VASP made r²SCAN+rVV10 single points on the same structures for 1099 steps of smaller fragments without spin. Its barriers differed from our DFT code's by a mean 0.004 eV (0.6% of their mean size), and by at most 0.03."], "outcome": "The top is a saddle that was converged on DFT's forces, with a negative curvature along its mode. DFT relaxations from its two sides gave the structures before and after it. Those could stop at 0.05 eV/Å, so either may be a shelf and no true minimum.", "top_above_the_reactants_eV": {"rev-vdW-DF2": 0.85, "r²SCAN+rVV10": 0.88, "optB88-vdW": 0.93, "RPBE": 0.95, "range": "0.10 eV, 11% of their mean size (0.08 eV without RPBE)"}, "reaction_energy_eV": {"rev-vdW-DF2": -0.08, "r²SCAN+rVV10": -0.03, "optB88-vdW": -0.06, "RPBE": 0.28, "range": "0.36 eV, 320% of their mean size (0.05 eV without RPBE)", "signs": "differ, but only by RPBE's"}, "rates": {"about": "By transition-state theory, at kT/h over the highest in free energy of the top and the two sides, with no tunnelling, diffusion or count of equivalent paths. Where two fragments meet, a constant is per site, and is to be multiplied by both coverages. The adsorbate's atoms vibrate harmonically on a rigid slab, with imaginary modes and those under 50 cm⁻¹ raised to that, which understates the entropy of what is loosely bound.", "°C": [200, 300, 400], "forward": {"rev-vdW-DF2_zero_point_change_to_the_top_eV": -0.07, "rev-vdW-DF2_prefactor_over_the_top_at_300_°C_per_s": "8.9e+12", "log10_rate_constant_per_s": {"rev-vdW-DF2": [4.6, 6.1, 7.2], "r²SCAN+rVV10": [4.2, 5.8, 6.9], "optB88-vdW": [3.7, 5.4, 6.6], "RPBE": [3.6, 5.3, 6.5], "range": [1.0, 0.8, 0.7], "range_without_RPBE": [0.9, 0.7, 0.6]}}, "backward": {"rev-vdW-DF2_zero_point_change_to_the_top_eV": -0.04, "rev-vdW-DF2_prefactor_over_the_top_at_300_°C_per_s": "3.8e+13", "log10_rate_constant_per_s": {"rev-vdW-DF2": [3.9, 5.7, 6.9], "r²SCAN+rVV10": [4.2, 5.9, 7.1], "optB88-vdW": [3.4, 5.2, 6.5], "RPBE": [6.8, 8.1, 8.9], "range": [3.4, 2.9, 2.4], "range_without_RPBE": [0.8, 0.7, 0.6]}}}, "in_rev-vdW-DF2": {"apart": {"cyclo[CCCHCHCH]*": "C to 1 Ru and 1 Si (×2)", "CCHCHCHC*": "C to 2 Ru and 1 Si (×2); C to 1 Ru"}, "along_the_path": {"before": {"eV_against_the_top_on_the_structures_mesh": -0.31, "parting_C1–C2_Å": 1.48, "bonded": "C to 1 Ru and 1 Si (×2)"}, "top": {"eV_against_the_top_on_the_structures_mesh": 0.0, "parting_C1–C2_Å": 1.87, "bonded": "C to 2 Ru and 1 Si (×2)"}, "after": {"eV_against_the_top_on_the_structures_mesh": -0.46, "parting_C1–C2_Å": 2.68, "bonded": "C to 2 Ru and 1 Si (×2)"}}, "at_the_top": {"bonds_to_the_slab_Å": {"C1–Si(s)": [1.9], "C1–Ru(s)": [2.16, 2.42], "C2–Si(s)": [1.9], "C2–Ru(s)": [2.16, 2.42]}, "own_bonds_Å": {"C1–C2": 1.87, "C2–C3": 1.41, "C3–H4": 1.09, "C3–C5": 1.4, "C5–H6": 1.09, "C1–C7": 1.41, "C5–C7": 1.4, "C7–H8": 1.09}, "bader_charge_e": -1.35, "bader_charges_e": {"C1": -0.76, "C2": -0.76, "C3": 0.0, "H4": 0.06, "C5": -0.01, "H6": 0.05, "C7": 0.0, "H8": 0.06}, "work_function_eV": {"clean": 5.14, "with_it": 4.5}, "d_band_centre_of_the_bonded_atoms_when_clean_eV": -1.33, "largest_move_of_a_slab_atom_Å": 0.33, "wavenumbers_cm-1": "239i 70 134 204 211 340 413 510 538 712 725 803 814 885 1057 1066 1161 1219 1296 1406 1428 3101 3107 3122", "structure_Å": "C1 0.00 0.00 1.31; C2 1.53 -1.08 1.31; C3 2.04 -0.76 2.58; H4 2.93 -1.24 2.97; C5 1.27 0.17 3.29; H6 1.53 0.54 4.28; C7 0.14 0.59 2.58; H8 -0.62 1.27 2.97; Si(s) 0.92 -0.32 -0.33; Ru(s) -1.62 -0.32 -0.08; Ru(s) 0.02 1.97 -0.09; Ru(s) 3.38 -0.41 -0.09; Ru(s) 1.76 -2.72 -0.08"}}, "run_times": ["a search for a fragment's poses with the learned potential PET-MAD (72 atoms): 441 s on 16 vCPUs (AMD EPYC).", "a search for a step's saddles with the learned potential PET-MAD (72 atoms): 562 s on 16 vCPUs (AMD EPYC).", "rev-vdW-DF2 search for a saddle and its ends in our DFT code, with the learned potential PET-MAD choosing the steps, 2 runs (72 atoms): 398 to 3,916 s each on 16 vCPUs (Intel Xeon).", "rev-vdW-DF2 relaxation of a slab in our DFT code (64 atoms): 22 s on 16 vCPUs (AMD EPYC).", "rev-vdW-DF2 single point on a slab in our DFT code, with a search for lower electronic states, 3 runs (64 to 72 atoms): 13 to 199 s each on 16 vCPUs (AMD EPYC).", "r²SCAN+rVV10 single point on a slab in our DFT code, with a search for lower electronic states, 2 runs (64 to 72 atoms): 79 to 120 s each on 16 vCPUs (AMD EPYC).", "optB88-vdW single point on a slab in our DFT code, with a search for lower electronic states, 2 runs (64 to 72 atoms): 22 to 50 s each on 16 vCPUs (AMD EPYC, Intel Xeon).", "RPBE single point on a slab in our DFT code, with a search for lower electronic states, 2 runs (64 to 72 atoms): 19 to 68 s each on 16 vCPUs (AMD EPYC, Intel Xeon).", "searches for saddles and their ends with a learned potential, and not DFT (72 atoms): 18 s on one shared H100.", "rev-vdW-DF2 force constants of an adsorbate by finite differences in our DFT code, 2 runs (72 atoms): 242 to 850 s each on 16 vCPUs (AMD EPYC, Intel Xeon)."]}